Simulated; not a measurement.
{"formula": "Hf5GaSb3", "space_group": "P6_3/mcm", "property": "shifts of the vibrations at Γ with pressure", "method": {"name": "harmonic modes at Γ, from force constants by perturbation theory in r²SCAN, in cells with 2% less and more volume, with the shape and atoms relaxed", "program": "The DFT code, with our own scripts for the modes and their slopes", "known_error": "In our only test on a metal, Sb, the slope was nearly twice the measured one, while in 14 insulators without moments, half of 62 measured slopes, all under 10 cm⁻¹ per GPa, were met within 0.4."}, "notes": ["A Grüneisen parameter is −d ln ν/d ln V, and a slope is that times the frequency over the bulk modulus, both at zero pressure and 0 K.", "In our tests, two codes' Grüneisen parameters differed by up to 0.15 for lines above 170 cm⁻¹, and mostly by up to 0.4 for those from 90 to 150, and none under 90 was compared. For a line near 90 cm⁻¹ that pressure softens fast, they were −5.9 and −4.4.", "In our tests on 20 non-magnetic metals in r²SCAN, 1.5 times the k-points along each axis changed the highest line's Grüneisen parameter by 3% or less in 18, and by 10 and 14% in the other two.", "The k-points can move a metal's low modes far: in our tests a denser mesh raised one by half in one metal, and made a large imaginary one real in another.", "The values leave out spin–orbit coupling."], "caution": "Some of these results are doubtful; see the notes after them.", "structure": {"cell": {"a": 8.583, "c": 5.76}, "sites": [["Hf", "4d", "1/3", "2/3", 0], ["Hf", "6g", 0.2682, 0, 0.25], ["Ga", "2b", 0, 0, 0], ["Sb", "6g", 0.6098, 0, 0.25]], "relaxed_in": "r²SCAN", "starting_structure": "a calculated one from the Materials Cloud three-dimensional crystals database, as copied in the data set Massive Atomic Diversity"}, "values": {"highest_mode_slope_cm-1_per_GPa": 2.6, "highest_mode_gruneisen_parameter": 1.4, "least_gruneisen_parameter_of_modes_from_50_cm-1": 1.1, "modes": [{"frequency_cm-1": 53, "symmetry": "B1u", "allowed_in": "neither Raman nor infrared", "gruneisen_parameter": 2.6, "slope_cm-1_per_GPa": 1.1, "kinetic_energy_and_motion": "Hf 65%, Sb 21%"}, {"frequency_cm-1": 65, "symmetry": "A2g", "allowed_in": "neither Raman nor infrared", "gruneisen_parameter": 3.4, "slope_cm-1_per_GPa": 1.7, "kinetic_energy_and_motion": "Hf 81%, Sb 19%"}, {"frequency_cm-1": 67, "symmetry": "E2u", "allowed_in": "neither Raman nor infrared", "gruneisen_parameter": 1.5, "slope_cm-1_per_GPa": 0.8, "kinetic_energy_and_motion": "Hf 59%, Sb 37%"}, {"frequency_cm-1": 73, "symmetry": "E2g", "allowed_in": "Raman", "gruneisen_parameter": 2.2, "slope_cm-1_per_GPa": 1.3, "kinetic_energy_and_motion": "Hf 77%, Sb 23%"}, {"frequency_cm-1": 83, "symmetry": "E1u", "allowed_in": "infrared", "gruneisen_parameter": 2.0, "slope_cm-1_per_GPa": 1.3, "kinetic_energy_and_motion": "Hf 70%, Sb 18%"}, {"frequency_cm-1": 85, "symmetry": "B1g", "allowed_in": "neither Raman nor infrared", "gruneisen_parameter": 2.2, "slope_cm-1_per_GPa": 1.4, "kinetic_energy_and_motion": "Hf 100%"}, {"frequency_cm-1": 90, "symmetry": "B2u", "allowed_in": "neither Raman nor infrared", "gruneisen_parameter": 2.3, "slope_cm-1_per_GPa": 1.6, "kinetic_energy_and_motion": "Hf 85%"}, {"frequency_cm-1": 93, "symmetry": "A2u", "allowed_in": "infrared", "gruneisen_parameter": 2.1, "slope_cm-1_per_GPa": 1.5, "kinetic_energy_and_motion": "Hf 94%"}, {"frequency_cm-1": 94, "symmetry": "E1g", "allowed_in": "Raman", "gruneisen_parameter": 1.1, "slope_cm-1_per_GPa": 0.8, "kinetic_energy_and_motion": "Hf 69%, Sb 31%"}, {"frequency_cm-1": 97, "symmetry": "B2g", "allowed_in": "neither Raman nor infrared", "gruneisen_parameter": 1.6, "slope_cm-1_per_GPa": 1.2, "kinetic_energy_and_motion": "Hf 80%, Sb 20%"}, {"frequency_cm-1": 104, "symmetry": "E1u", "allowed_in": "infrared", "gruneisen_parameter": 2.2, "slope_cm-1_per_GPa": 1.8, "kinetic_energy_and_motion": "Hf 92%"}, {"frequency_cm-1": 106, "symmetry": "E2g", "allowed_in": "Raman", "gruneisen_parameter": 2.3, "slope_cm-1_per_GPa": 1.9, "kinetic_energy_and_motion": "Hf 93%"}, {"frequency_cm-1": 108, "symmetry": "E2u", "allowed_in": "neither Raman nor infrared", "gruneisen_parameter": 1.9, "slope_cm-1_per_GPa": 1.6, "kinetic_energy_and_motion": "Hf 96%"}, {"frequency_cm-1": 117, "symmetry": "A1g", "allowed_in": "Raman", "gruneisen_parameter": 1.5, "slope_cm-1_per_GPa": 1.4, "kinetic_energy_and_motion": "Hf 66%, Sb 34%"}, {"frequency_cm-1": 118, "symmetry": "E1g", "allowed_in": "Raman", "gruneisen_parameter": 1.8, "slope_cm-1_per_GPa": 1.7, "kinetic_energy_and_motion": "Hf 96%"}, {"frequency_cm-1": 127, "symmetry": "A2u", "allowed_in": "infrared", "gruneisen_parameter": 2.2, "slope_cm-1_per_GPa": 2.2, "kinetic_energy_and_motion": "Sb 71%, Hf 23%; stretches Hf–Sb"}, {"frequency_cm-1": 133, "symmetry": "E2g", "allowed_in": "Raman", "gruneisen_parameter": 1.9, "slope_cm-1_per_GPa": 1.9, "kinetic_energy_and_motion": "Hf 95%"}, {"frequency_cm-1": 143, "symmetry": "E2u", "allowed_in": "neither Raman nor infrared", "gruneisen_parameter": 2.0, "slope_cm-1_per_GPa": 2.2, "kinetic_energy_and_motion": "Sb 60%, Hf 34%; stretches Hf–Sb"}, {"frequency_cm-1": 152, "symmetry": "B1u", "allowed_in": "neither Raman nor infrared", "gruneisen_parameter": 1.8, "slope_cm-1_per_GPa": 2.1, "kinetic_energy_and_motion": "Sb 65%, Ga 24%; stretches Hf–Sb"}, {"frequency_cm-1": 156, "symmetry": "A2g", "allowed_in": "neither Raman nor infrared", "gruneisen_parameter": 1.8, "slope_cm-1_per_GPa": 2.2, "kinetic_energy_and_motion": "Sb 61%, Hf 39%; stretches Hf–Sb"}, {"frequency_cm-1": 157, "symmetry": "E2g", "allowed_in": "Raman", "gruneisen_parameter": 2.0, "slope_cm-1_per_GPa": 2.5, "kinetic_energy_and_motion": "Sb 93%; stretches Hf–Sb"}, {"frequency_cm-1": 164, "symmetry": "B2g", "allowed_in": "neither Raman nor infrared", "gruneisen_parameter": 1.8, "slope_cm-1_per_GPa": 2.3, "kinetic_energy_and_motion": "Sb 80%, Hf 20%; stretches Hf–Sb"}, {"frequency_cm-1": 165, "symmetry": "E1g", "allowed_in": "Raman", "gruneisen_parameter": 1.9, "slope_cm-1_per_GPa": 2.5, "kinetic_energy_and_motion": "Sb 65%, Hf 35%; stretches Hf–Sb"}, {"frequency_cm-1": 167, "symmetry": "B2u", "allowed_in": "neither Raman nor infrared", "gruneisen_parameter": 2.0, "slope_cm-1_per_GPa": 2.7, "kinetic_energy_and_motion": "Sb 85%; stretches Hf–Sb"}, {"frequency_cm-1": 169, "symmetry": "E1u", "allowed_in": "infrared", "gruneisen_parameter": 1.7, "slope_cm-1_per_GPa": 2.3, "kinetic_energy_and_motion": "Sb 76%, Hf 21%; stretches Hf–Sb"}, {"frequency_cm-1": 178, "symmetry": "E2g", "allowed_in": "Raman", "gruneisen_parameter": 1.81, "slope_cm-1_per_GPa": 2.5, "kinetic_energy_and_motion": "Sb 72%, Hf 28%; stretches Hf–Sb"}, {"frequency_cm-1": 179, "symmetry": "E1u", "allowed_in": "infrared", "gruneisen_parameter": 1.82, "slope_cm-1_per_GPa": 2.6, "kinetic_energy_and_motion": "Sb 72%, Hf 27%; stretches Hf–Sb"}, {"frequency_cm-1": 181, "symmetry": "A1g", "allowed_in": "Raman", "gruneisen_parameter": 1.73, "slope_cm-1_per_GPa": 2.5, "kinetic_energy_and_motion": "Sb 66%, Hf 34%; stretches Hf–Sb"}, {"frequency_cm-1": 189, "symmetry": "A2u", "allowed_in": "infrared", "gruneisen_parameter": 1.39, "slope_cm-1_per_GPa": 2.1, "kinetic_energy_and_motion": "Ga 84%, Hf 15%"}, {"frequency_cm-1": 202, "symmetry": "B1u", "allowed_in": "neither Raman nor infrared", "gruneisen_parameter": 1.6, "slope_cm-1_per_GPa": 2.5, "kinetic_energy_and_motion": "Hf 95%"}, {"frequency_cm-1": 210, "symmetry": "A2g", "allowed_in": "neither Raman nor infrared", "gruneisen_parameter": 1.67, "slope_cm-1_per_GPa": 2.8, "kinetic_energy_and_motion": "Hf 80%, Sb 20%; stretches Hf–Sb"}, {"frequency_cm-1": 212, "symmetry": "E2u", "allowed_in": "neither Raman nor infrared", "gruneisen_parameter": 1.42, "slope_cm-1_per_GPa": 2.4, "kinetic_energy_and_motion": "Ga 89%"}, {"frequency_cm-1": 229, "symmetry": "B1u", "allowed_in": "neither Raman nor infrared", "gruneisen_parameter": 1.63, "slope_cm-1_per_GPa": 2.9, "kinetic_energy_and_motion": "Ga 63%, Hf 29%"}, {"frequency_cm-1": 233, "symmetry": "E1u", "allowed_in": "infrared", "gruneisen_parameter": 1.4, "slope_cm-1_per_GPa": 2.6, "kinetic_energy_and_motion": "Ga 77%, Hf 23%"}], "bulk_modulus_GPa": 128, "percent_change_of_axes_for_1_percent_of_volume": {"a": 0.34, "c": 0.32}}, "ground_state": {"method": "r²SCAN", "program": "dft", "energy_above_hull_meV_per_atom": 0, "magnetic_order": "none"}, "notes_on_the_results": {"notes": ["If it's really a metal, free electrons largely hide the infrared lines.", "A separate calculation of its harmonic spectrum, by frozen waves, found no imaginary mode at its own wavevectors.", "The remaining notes are on the crystal's structure and ground state.", "Spin–orbit coupling takes the ground state's density of states at the Fermi level from 0.35 to 0.28 per eV per atom."]}, "run_times": {"this_property": ["r²SCAN relaxation in a fixed cell, 5 runs (18 atoms, 324 k-points): from 12 s (1 step) to 70 s (3 steps) on 16 vCPUs, summing to 3.1 min.", "r²SCAN DFPT Γ-point phonons with their ground state, 3 runs (18 atoms, 324 k-points): 66 to 85 min each on 16 vCPUs (AMD EPYC), summing to 3.9 h.", "Together these used 63 vCPU-hours."]}}